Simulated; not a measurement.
{"formula": "Y6Mn2In", "space_group": "Immm", "property": "altermagnetism and spin splitting", "method": {"name": "r²SCAN", "program": "dft", "known_error": "Its classing of a given order agreed with a second analysis for all 137 antiferromagnets in our tests, so it is as sure as the calculated order and structure."}, "notes": ["These values belong to the calculated collinear order, which may well not be the real one, and another order would have others.", "The remaining notes are on the crystal's structure and ground state.", "r²SCAN can give a metal moments that are too large, or that the real one lacks, and can choose the wrong order."], "caution": "The crystal's structure or ground state is in some doubt; see the notes after the results.", "values": {"is_altermagnet": false, "largest_spin_moment_within_a_sphere_μB": 3.64}, "structure": {"cell": {"a": 9.978, "b": 9.738, "c": 10.24}, "sites": [["Y", "8l", 0, 0.2898, 0.2391], ["Y", "8m", 0.2155, 0, 0.1832], ["Y", "8n", 0.2781, 0.3134, 0], ["Mn", "4g", 0, 0.1291, 0], ["Mn", "4i", 0, 0, 0.3748], ["In", "2b", 0, 0.5, 0.5], ["In", "2d", 0.5, 0, 0.5]], "relaxed_in": "r²SCAN", "starting_structure": "a calculated one from the Alexandria database"}, "ground_state": {"method": "r²SCAN", "program": "dft", "energy_above_hull_meV_per_atom": 42, "magnetic_order": "antiferromagnetic"}, "notes_on_the_results": {"notes": ["In the calculated order, spins are opposed in all of the Mn1–Mn1 pairs at 2.51 Å and in none of the Mn2–Mn2 pairs at 2.56 Å. An element's sites are numbered as they come in the structure. The real crystal's pattern can be another.", "It isn't an altermagnet, since a translation takes one spin's atoms to the other's, which makes the two spins' bands the same at every k-point. None of the orders that were searched is one.", "The remaining notes are on the crystal's structure and ground state.", "A non-collinear magnetic order, of which none was calculated, is likely to be lower.", "In its magnetic order, a distortion shifts atoms by up to 0.03 Å, which is averaged out in the structure that is given."]}}